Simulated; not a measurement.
{"formula": "YCu3Mn4O12", "space_group": "Im-3", "property": "band gap", "method": {"name": "HSE06, without phonons or spin–orbit coupling", "program": "dft", "known_error": "In our tests HSE06 and r²SCAN disagreed on which magnets are half-metals, as on Co₂MnSi and Co₂FeSi, and we have no test of one spin's gap against measurement."}, "notes": ["HSE06 exaggerates a metal's splitting of the spins, and can make a half-metal of one that really has no such gap, or no moments.", "The calculation keeps the crystal's symmetry, so it could miss a gap that needs orbitals or charges to order, or atoms to pair.", "The remaining notes are on the crystal's structure and ground state.", "r²SCAN binds monovalent Cu in oxides too weakly against divalent Cu and the metal, by about 0.1 eV for each Cu atom in our test against measurement. So it makes Cu₂O unstable against CuO and Cu, though the real one is stable.", "r²SCAN+U can choose the wrong magnetic order, or give one to a crystal that really has none."], "caution": "The crystal's structure or ground state is in some doubt; see the notes after the results.", "structure": {"cell": {"a": 7.256}, "sites": [["Y", "2a", 0, 0, 0], ["Cu", "6b", 0, 0.5, 0.5], ["Mn", "8c", 0.25, 0.25, 0.25], ["O", "24g", 0, 0.1772, 0.298]], "relaxed_in": "r²SCAN+U (U = 1.7 eV on Mn)", "starting_structure": "a measured one from the Crystallography Open Database"}, "values": {"band_gap_eV": 0.0, "gap_of_one_spin_eV": 3.34, "sizes_of_the_largest_moments_within_atomic_spheres_μB": {"Mn": 2.9, "Cu": 0.72}}, "ground_state": {"method": "r²SCAN+U", "program": "dft", "energy_above_hull_meV_per_atom": 11, "band_gap_eV": 0.0, "magnetic_order": "ferrimagnetic"}, "notes_on_the_results": {"notes": ["It is a half-metal in HSE06: the minority spin has a gap of 3.34 eV, with the Fermi level about 1.7 eV above the gap's lower edge.", "In r²SCAN+U it is a half-metal too.", "The remaining notes are on the crystal's structure and ground state.", "The crystal comes out as a metal with its U, which suits insulators: a U favours moments, and an order of charges or orbitals that would open a gap can be missed."]}, "run_times": {"this_property": ["HSE06 single point with band energies, 2 runs (20 atoms, 5×5×5 k-mesh, bands at 5 k-points, spin-polarised): 4.1 to 4.8 min each on 16 vCPUs (AMD EPYC).", "PBEsol+U single point, 6 runs (20 atoms, 3×3×3 k-mesh, spin-polarised): 7 to 15 s each on 4 vCPUs (AMD EPYC), summing to 60 s.", "PBEsol+U search for the lowest filling of the orbitals (20 atoms, 3×3×3 k-mesh, spin-polarised, light settings): 9 s on 4 vCPUs (AMD EPYC).", "Together these used 2.4 vCPU-hours."]}}